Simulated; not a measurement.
{"title": "Dissociative adsorption, on bare Nb(110): MoO₂Cl₂ dissociates at its bond to Cl", "sort": "dissociative adsorption", "process": "Steps of this sort occur in chemical vapour and atomic layer deposition. These molecules and this surface are one of many combinations that were calculated for comparison, and need not be a working process.", "equation": "MoO₂Cl₂ → MoO₂Cl* + Cl*", "notation": "A star marks what is bound to the surface.", "surface": "bare Nb(110)", "molecules": ["MoO₂Cl₂, dichlorodioxomolybdenum"], "series": [{"series": "on several surfaces: MoO₂Cl₂ dissociates at its bond to Cl", "what_changes": "the surface", "here": "bare Nb(110)"}, {"series": "on bare Nb(110): a precursor of Mo dissociates at its bond to Cl", "what_changes": "the rest of the precursor", "here": "MoO₂Cl₂"}], "method": {"slab": "The slab was cut from the bulk crystal, with 4 atomic layers. The lowest 2 are held at the bulk's places. The cell has r²SCAN+rVV10's own lattice constants. For this record DFT relaxed all but the 32 held atoms of the slab's 64 (Nb₆₄), in a periodic cell of 11.41 by 11.41 Å at 109° (1.23 nm²) that is 27.5 Å high.", "dft": "Plane-wave PAW DFT in our DFT code, with a cutoff of 540 eV (around which the plane waves fade out), a 3×3 mesh of k-points centred on Γ, Gaussian smearing of 0.2 eV and a dipole correction. Each gas is one molecule in a box, at the same cutoff. Structures were converged on r²SCAN+rVV10's own forces, to 0.03 eV/Å unless a doubt says otherwise, by our optimiser, in which a learned potential only chooses the next point. Each energy is then a single point with a search for lower electronic states, magnetic ones included. The values in rev-vdW-DF2 and RPBE are such single points on r²SCAN+rVV10's structures, and not those methods' own minima or saddles. RPBE has no dispersion term, so can put a state that dispersion binds, as it does a large adsorbed molecule, far too high.", "search": "Paths were searched with the potential PET-MAD (PET-MAD-S 1.6, learned from r²SCAN without spin), with D3(BJ) added. From 8 choices of reacting atoms it relaxed 274 poses with the bonds half made, tried to climb from 40 of them to saddles, and drove the bonds from 20 other starts, and found 34 paths, repeats included. The choices were of these sorts: over one Nb atom; with the molecule's Mo brought to a Nb atom bonded to ten Nb, and its Cl to a Nb atom bonded to ten Nb; with only the ligand brought to a Nb atom bonded to ten Nb. A second learned potential made 191 further searches for saddles and relaxed 200 poses of the adsorbed gas. One of the lowest paths was then tried in DFT. A lower path, or another reaction altogether, may exist. Any barrier between the gas and the path's start wasn't searched for in DFT.", "zero_point_terms": "They are harmonic, from the vibrations of 6 atoms at and around the reacting bonds, with all the others held. Each is for r²SCAN+rVV10's own states, and needn't suit a method whose value is between others.", "warnings": "The optimiser's points go through the program's interface for dynamics, which can warn of a trajectory's energy whenever the search jumps to an unrelated structure. A real change of electronic state at a given structure shows against its single point, and is then listed as a doubt."}, "known_errors": ["This sort of step missed our check against measurements. Against 10 barriers from the gas to the dissociation of H₂, CH₄ and NH₃ on elemental metals, derived from experiments, r²SCAN+rVV10 was off by 0.34 eV on average (55% of their mean size), and too low in 9. Of 24 differences over 0.3 eV between those cases, r²SCAN+rVV10 had the right sign in 24, and was off by 0.26 eV (35%) on average. Most of the references are for a rigid face, where ours relaxes. That of H₂ on Ru is on the way in from the gas, where ours is a later saddle. No precursor was checked.", "In 97 random steps of this kind, searched with one potential, a second search with twice the tries found a path more than 0.1 eV lower, or one with no barrier, in 16, where barriers averaged 0.9 eV. Three slower ones hadn't ended, and neither search can find a mechanism that wasn't among its routes.", "On our structures, mostly of non-metals, VASP's single points repeated 133 of r²SCAN+rVV10's barriers to 0.008 eV on average (1% of their mean size), and 159 reaction energies to 0.012 eV (1%). A finer k-mesh moved such values by under 0.01 eV on average (under 1%), and by 0.17 eV at most.", "Energies are electronic ones, extrapolated to no smearing, with no zero-point, thermal or entropy terms and no spin–orbit coupling. They hold for this slab and coverage, and the slab's size wasn't varied for this case."], "doubts": ["Some of these results are doubtful; see the notes after them."], "reacting_bonds": {"site_and_mechanism": "with only the ligand brought to a Nb atom bonded to ten Nb (as the search began, since a pair that it drew together doesn't meet on the path)", "bonds_to_break": ["Mo65–Cl69"], "pairs_that_the_search_drew_together": ["Cl69–Nb52"]}, "outcome": "No barrier was found along this path. DFT followed it downhill to the reacted state. It starts 0.20 eV below the reactants apart, with the gas's nearest atom 4.1 Å from one of the surface's.", "values": [{"quantity": "barrier from the path's start to its end", "definition": "No saddle was found, in r²SCAN+rVV10. The other methods didn't test that.", "eV": {"r²SCAN+rVV10": 0.0}}, {"quantity": "reaction energy, with further reactions", "definition": "The energy of the path's end less that of the reactants apart. It's negative where the step releases energy. The product is the minimum in which this path ends, and may not be the lowest. It isn't that of the equation as written, since other bonds have changed too (in the path's end, Nb51–Mo65, Nb51–O67, Nb52–Mo65, Nb59–O66, Nb62–O67, Nb63–Mo65, Nb63–O66, Nb63–O67 and 2 more formed, and Mo65–O66 and Mo65–O67 lengthened by over a fifth).", "eV": {"r²SCAN+rVV10": -6.93, "rev-vdW-DF2": -6.17, "RPBE": -4.36}, "agreement": "The slab's 2 methods with dispersion agree on the sign, and span 0.76 eV, or 11% of r²SCAN+rVV10's value. RPBE, without dispersion, has the same sign as r²SCAN+rVV10.", "zero_point_term_to_add_eV": {"r²SCAN+rVV10": -0.02}}], "notes": ["DFT's first path had no barrier, and ended on the surface, before anything left, at -6.93 eV from the reactants apart in r²SCAN+rVV10. It then tried the proposed paths whose products the potential put lower. That gave a path whose saddles and end reach -7.40 eV, and whose last energy, with any further reactions, is -7.51 eV. It was less sound or not clearly better, so this record gives the first. The first's last energy is -6.93 eV."], "states": {"about": "All of these are r²SCAN+rVV10's, unless a key names another method. An atom's number is its place in the cell, and a bonded neighbour is any atom within about 1.3 times the sum of the covalent radii, which at a saddle can be a mere contact. Energies count from the surface before the step, with any arriving gas far away. Where a molecule has no bound empty level, its LUMO is a state of its box. A d band's centre is taken from 10 eV below the Fermi level to 5 eV above. The dipole is the whole cell's, and is positive where its positive end is on top.", "in_order": [{"state": "the surface before the step", "is": "a minimum", "bonded_neighbours_Å": {"Nb52": "10 Nb at 2.78 to 3.29"}, "bader_charges_e": {"Nb52": -0.11}, "work_function_eV": 4.67, "d_band_centres_from_the_fermi_level_eV": {"Nb52": 0.74}, "dipole_e_Å": 0.04}, {"state": "the arriving gas", "is": "a molecule of MoO₂Cl₂", "lengths_Å": {"Mo65–Cl69": 2.25}, "bonded_neighbours_Å": {"Mo65": "O66 1.68, O67 1.68, Cl69 2.25, Cl68 2.25", "Cl69": "Mo65 2.25"}, "bader_charges_e": {"Mo65": 2.46, "Cl69": -0.48}, "homo_lumo_gap_eV": {"r²SCAN+rVV10": 4.18}}, {"state": "the path's start", "is": "no minimum, but the point from which DFT's free relaxation began, as the potential's search placed it", "energy_eV": -0.2, "lengths_Å": {"Mo65–Cl69": 2.26, "Cl69–Nb52": 4.13}}, {"state": "the path's end", "is": "a minimum", "energy_eV": -6.93, "lengths_Å": {"Mo65–Cl69": 3.59, "Cl69–Nb52": 3.63}, "bonded_neighbours_Å": {"Nb52": "Mo65 2.56, 10 Nb at 2.83 to 3.37", "Mo65": "O66 2.07, O67 2.08, Cl68 2.31, Nb63 2.56, Nb52 2.56, Nb51 3.00, Nb64 3.03", "Cl69": "Nb56 2.57, Nb55 2.58, Nb51 2.65"}, "bader_charges_e": {"Nb52": 0.28, "Mo65": 0.83, "Cl69": -0.73, "sum over the atoms from the gas": -2.96}, "work_function_eV": 4.75, "dipole_e_Å": -0.02, "other_bonds_since_the_reactants": "Nb51–Mo65, Nb51–O67, Nb51–Cl69, Nb52–Mo65, Nb55–Cl69, Nb56–Cl69, Nb59–O66, Nb62–O67 and 5 more formed, and Mo65–O66 and Mo65–O67 lengthened by over a fifth"}]}, "structures": {"about": "Positions in Å of the reacting groups and the atoms that hold them, with the vacuum along +z. The slab is periodic in its plane, so two bonded atoms may be printed a cell apart. The minima and saddles are r²SCAN+rVV10's.", "the path's start": "Nb51 5.71 0.00 12.90; Nb52 4.76 2.69 12.91; Nb55 8.56 0.00 12.90; Nb56 7.61 2.69 12.90; Nb59 0.00 0.00 12.90; Nb62 3.80 -2.69 12.90; Nb63 2.85 0.00 12.90; Nb64 1.90 2.69 12.90; Mo65 3.15 2.07 18.83; O66 1.94 3.23 18.75; O67 2.38 0.57 18.82; Cl68 4.32 2.31 20.73; Cl69 4.46 2.24 17.00", "the path's end": "Nb51 5.72 -0.11 13.02; Nb52 4.69 2.65 12.95; Nb55 8.68 -0.08 13.00; Nb56 7.61 2.69 13.00; Nb59 0.09 0.04 13.05; Nb62 3.85 -2.59 13.05; Nb63 2.83 -0.05 12.72; Nb64 1.80 2.70 12.96; Mo65 3.68 1.19 14.79; O66 1.69 1.05 14.23; O67 4.17 -0.76 14.28; Cl68 3.77 2.80 16.44; Cl69 7.26 0.97 14.88"}, "notes_on_the_results": {"doubts": ["Off the path, the search met a minimum at -7.66 eV in r²SCAN+rVV10, in which bonds have already changed (Nb51–Mo65, Nb51–O66, Nb51–O67, Nb52–Mo65, Nb52–O66, Nb56–O66, Nb62–O67, Nb63–Mo65 and 2 more formed, and Mo65–O66 and Mo65–O67 lengthened by over a fifth). So there may be an easier way, and no value counts from it.", "By the path's end, Nb51–Mo65, Nb51–O67, Nb52–Mo65, Nb59–O66, Nb62–O67, Nb63–Mo65, Nb63–O66, Nb63–O67 and 2 more formed, and Mo65–O66 and Mo65–O67 lengthened by over a fifth too. The equation doesn't show that, and the energies include it."]}, "run_times": ["search for the step's paths with the learned potential PET-MAD and D3(BJ) (69 atoms): 839 s on 16 vCPUs (AMD EPYC).", "first guesses at the step's saddles with the learned potential PET-MAD and D3(BJ) (69 atoms): 144 s on 16 vCPUs (Intel Xeon).", "searches for saddles and their ends with a learned potential, and not DFT, 3 runs (69 atoms): 17 to 51 s each on one shared H100.", "turning groups about their bonds, with no energies: 2 s on 4 vCPUs (AMD EPYC).", "relaxations with a learned potential, and not DFT, 2 runs (69 atoms): 38 to 49 s each on one shared H100.", "checks of the proposed structures with the learned potential PET-MAD and D3(BJ), 2 runs (69 atoms): 13 to 43 s each on 8 vCPUs (AMD EPYC).", "r²SCAN+rVV10 relaxation in our DFT code, with the learned potential PET-MAD choosing the steps, 16 runs (64 to 69 atoms): 116 to 477 s each on 16 vCPUs (AMD EPYC, Intel Xeon).", "r²SCAN+rVV10 single point in our DFT code, with a search for lower electronic states, 21 runs (64 to 69 atoms): 747 to 3,680 s each on 16 vCPUs (AMD EPYC, AMD EPYC 9755, Intel Xeon).", "r²SCAN+rVV10 relaxation of a molecule in our DFT code, with the learned potential PET-MAD choosing the steps (5 atoms): 17 s on 8 vCPUs (AMD EPYC).", "r²SCAN+rVV10 single point of a molecule in our DFT code, with a search for lower electronic states (5 atoms): 25 s on 8 vCPUs (AMD EPYC).", "r²SCAN+rVV10 search for saddles and their ends in our DFT code, with the learned potential PET-MAD choosing the steps, 2 runs (69 atoms): 1,144 to 1,606 s each on 16 vCPUs (AMD EPYC, AMD EPYC 9755).", "search for the lowest product with the learned potential PET-MAD and D3(BJ) (69 atoms): 196 s on 16 vCPUs (Intel Xeon).", "rev-vdW-DF2 single point of a molecule in our DFT code, with a search for lower electronic states (5 atoms): 18 s on 8 vCPUs (AMD EPYC).", "RPBE single point of a molecule in our DFT code, with a search for lower electronic states (5 atoms): 9 s on 8 vCPUs (AMD EPYC).", "rev-vdW-DF2 single point in our DFT code, with a search for lower electronic states, 2 runs (64 atoms): 322 to 463 s each on 16 vCPUs (AMD EPYC, Intel Xeon).", "RPBE single point in our DFT code, with a search for lower electronic states, 2 runs (64 atoms): 586 to 939 s each on 16 vCPUs (AMD EPYC 9755, Intel Xeon).", "rev-vdW-DF2 single points on 2 structures in our DFT code, with a search for lower electronic states (69 atoms): 993 s on 16 vCPUs (AMD EPYC).", "RPBE single points on 2 structures in our DFT code, with a search for lower electronic states (69 atoms): 1,167 s on 16 vCPUs (Intel Xeon).", "r²SCAN+rVV10 force constants by finite differences in our DFT code, 7 runs (64 to 69 atoms): 296 to 1,976 s each on 16 vCPUs (AMD EPYC, Intel Xeon).", "r²SCAN+rVV10 force constants by finite differences in our DFT code (5 atoms): 70 s on 8 vCPUs (AMD EPYC).", "rev-vdW-DF2 single points on 3 structures in our DFT code, with a search for lower electronic states (69 atoms): 971 s on 16 vCPUs (AMD EPYC).", "RPBE single points on 3 structures in our DFT code, with a search for lower electronic states (69 atoms): 1,290 s on 16 vCPUs (Intel Xeon)."]}